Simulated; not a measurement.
{"formula": "LaAcInN3", "space_group": "P2_1/m", "property": "Bader charges", "method": {"name": "r²SCAN, with Bader's analysis of the density", "program": "our DFT code", "known_error": "In our tests on over 100 crystals, our DFT code's and VASP's mean charges of an element differed by 0.01 e in the median, and by about 0.3 e at most, in perchlorates, where our DFT code's match a calculation with all the electrons."}, "notes": ["Sites are numbered by element in the order of the structure's list, and are given only where an element's atoms differ by 0.05 e or more.", "A Bader charge is not an oxidation state: in a salt it's usually smaller, and in an alloy it also counts how the atoms share the space.", "Our own script averages the atoms' charges, and gives any maximum of the density on a bond between two like atoms of a non-metal or metalloid to those atoms.", "The values leave out spin–orbit coupling.", "The remaining notes are on the crystal's structure and ground state.", "The gap in r²SCAN is typically 20 to 30% too narrow, by our tests."], "structure": {"cell": {"a": 6.279, "b": 3.614, "c": 9.186, "beta": 96.15}, "sites": [["La", "2e", 0.2435, 0.25, 0.4537], ["In", "2e", 0.8153, 0.25, 0.8429], ["Ac", "2e", 0.6838, 0.25, 0.1819], ["N", "2e", 0.0343, 0.25, 0.6726], ["N", "2e", 0.2609, 0.25, 0.034], ["N", "2e", 0.5329, 0.25, 0.6603]], "relaxed_in": "r²SCAN", "starting_structure": "a calculated one from the Alexandria database"}, "values": {"mean_charges_e": {"La": 1.8, "In": 1.32, "Ac": 2.02, "N": -1.71}, "charges_of_unlike_sites_e": {"N1": -1.73, "N2": -1.65, "N3": -1.76}, "mean_basin_volumes_Å3": {"La": 19.3, "In": 15.5, "Ac": 22.0, "N": 15.6}}, "ground_state": {"method": "r²SCAN", "program": "our DFT code", "energy_above_hull_meV_per_atom": 0, "magnetic_order": "none"}, "run_times": {"this_property": ["Our DFT code, r²SCAN single point with Bader charges (12 atoms, 180 k-points): 16 s on 4 vCPUs (AMD EPYC)."]}}